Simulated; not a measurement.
{"conductor": "Co (fcc)", "space_group": "Fm-3m (225)", "shape": "a free-standing (111) film", "atoms_in_the_bare_cut's_repeat": "Co15", "nominal_thickness_nm_at_PBEsol's_lattice": 3.0, "series": ["The (111) films of Co (fcc)", "Conductors' bare films of about 3 nm in thickness"], "about": "The ballistic conductance counts the channels that are open along the current, with the atoms at rest. It's the most that this perfect periodic structure could pass, with ideal contacts, and isn't a resistivity: a real line conducts far less once it's longer than a mean free path, and roughness can scatter its surface's states most.", "method": "Plane-wave PAW DFT in VASP, in PBEsol, r²SCAN and RPBE, at 450 eV, with the datasets Co, about 15 Å of vacuum and no dipole correction. The structure is PBEsol's, and in r²SCAN and RPBE it's scaled evenly to that method's own bulk volume, without being relaxed again. The self-consistent run, which gives the work function, has a Gaussian smearing of 0.06 eV, and k-points that span 60 Å or more. In its fixed potential we took the bands and their slopes at 140 k-points in PBEsol. Our own script then continued each level linearly across its cell of that mesh, found the chemical potential at 300 K, and averaged the number of open channels over the electrons' energies. The bulk's values are calculated likewise, along the same direction. The nominal thickness is that of a layer that holds the conductor's atoms at the bulk's mean volume for an atom. The excess energy is at 0 K, over as much of the bulk crystal as its atoms make. 1 fΩ m² is 10⁻¹⁵ Ω m², and one quantum is 77.5 µS.", "structure_found_by": "It's a flat cut through the crystal. It keeps PBEsol's bulk lattice along its plane, in the shortest repeat. PBEsol relaxed all its atoms, both as cut and from a shaken start with no symmetry. The shaken one ended no lower, to within 6 meV, so PBEsol then relaxed the other. Longer repeats and other packings weren't searched, so it needn't be the lowest form, and a real film might reconstruct or break up. PBEsol's relaxation has 0.1 eV of smearing, and k-points that span 40 Å or more. With those it also tried a start with parallel moments and one with mixed signs. As in the bulk, it was relaxed with moments, and the lowest state was kept. The other methods start from its moments. Each method's final run also started from larger moments, whose state is taken, with no further relaxation, if it's over 3 meV lower. Another magnetic order may be lower still.", "tests": "Our sums gave free electrons' exact conductance within 1% in one, two and three dimensions, but they can miscount at a node or a small gap, usually upwards, unless the mesh there is very fine. Several metals' bulk conductances are within about 1% of those that a second code, our DFT code, gave by another method, and CoSi's and CuAl2's within 3%. A finer mesh moved most tested bulks' by at most about 1%. In seven films, of Cu, Ru, Mo, NiAl, MoP, CoSi and NbAs, a cutoff of 600 eV, 5 Å more vacuum, denser k-points or a finer mesh for the bands moved r²SCAN's conductance by at most 1.1%, its excess energy by 0.4% and its work function by 0.03 eV (0.7%). ", "lab_check": "The conductance hasn't been checked against measurements. The work functions missed our check, on 24 clean faces of ten elements, in films of 1.5 nm or more, against Derry, Kern and Worth's recommended values (as arXiv:1902.07811 quotes them). On average r²SCAN's were 0.28 eV (5.9%) off, PBEsol's 0.20 eV (4.2%) and RPBE's 0.41 eV (8.7%), mostly too low, where our mark was 5%. Their changes between faces were 38 to 43% off, against a mark of 35%, though about 89% had the right sign.", "results": {"PBEsol": {"ballistic_conductance_along": {"[10-1]": {"in_quanta_of_2e2_over_h_per_nm_of_width": 50.5, "per_area_of_the_cross_section_per_fOhm_m2": 1.31, "the_bulk's_per_fOhm_m2": 1.66, "over_the_bulk's": 0.785, "quanta_with_the_chemical_potential_shifted_by_eV": {"-0.2": 46.7, "-0.1": 48.6, "+0.1": 52.8, "+0.2": 55.8}, "percent_in_the_up_spin": 39, "conductivity_over_the_bulk's_if_all_states_had_one_lifetime": 0.78}, "[1-21]": {"in_quanta_of_2e2_over_h_per_nm_of_width": 49.4, "per_area_of_the_cross_section_per_fOhm_m2": 1.28, "the_bulk's_per_fOhm_m2": 1.68, "over_the_bulk's": 0.761, "quanta_with_the_chemical_potential_shifted_by_eV": {"-0.2": 45.0, "-0.1": 47.4, "+0.1": 51.5, "+0.2": 54.5}, "percent_in_the_up_spin": 38, "conductivity_over_the_bulk's_if_all_states_had_one_lifetime": 0.78}}, "density_of_states_at_the_chemical_potential_per_eV_and_atom_of_the_conductor": 1.13, "the_bulk's_density_of_states": 1.17, "work_function_eV": 5.18, "excess_energy_eV_per_atom": 0.106, "excess_energy_per_nominal_surface_J_m2": 2.46, "moments_in_the_atoms'_spheres_muB": {"least": 1.6, "most": 1.7, "sum": 24.26}}, "r²SCAN": {"lengths_scaled_by": 1.0144, "ballistic_conductance_along": {"[10-1]": {"in_quanta_of_2e2_over_h_per_nm_of_width": 44.5, "per_area_of_the_cross_section_per_fOhm_m2": 1.13, "the_bulk's_per_fOhm_m2": 1.3, "over_the_bulk's": 0.872, "quanta_with_the_chemical_potential_shifted_by_eV": {"-0.2": 44.6, "-0.1": 44.5, "+0.1": 44.7, "+0.2": 46.0}, "percent_in_the_up_spin": 50, "conductivity_over_the_bulk's_if_all_states_had_one_lifetime": 0.854}, "[1-21]": {"in_quanta_of_2e2_over_h_per_nm_of_width": 42.2, "per_area_of_the_cross_section_per_fOhm_m2": 1.08, "the_bulk's_per_fOhm_m2": 1.27, "over_the_bulk's": 0.849, "quanta_with_the_chemical_potential_shifted_by_eV": {"-0.2": 42.5, "-0.1": 42.3, "+0.1": 42.4, "+0.2": 43.7}, "percent_in_the_up_spin": 49, "conductivity_over_the_bulk's_if_all_states_had_one_lifetime": 0.854}}, "density_of_states_at_the_chemical_potential_per_eV_and_atom_of_the_conductor": 0.659, "the_bulk's_density_of_states": 0.623, "work_function_eV": 5.08, "excess_energy_eV_per_atom": 0.106, "excess_energy_per_nominal_surface_J_m2": 2.38, "moments_in_the_atoms'_spheres_muB": {"least": 1.87, "most": 1.91, "sum": 28.26}}, "RPBE": {"lengths_scaled_by": 1.0254, "ballistic_conductance_along": {"[10-1]": {"in_quanta_of_2e2_over_h_per_nm_of_width": 49.1, "per_area_of_the_cross_section_per_fOhm_m2": 1.24, "the_bulk's_per_fOhm_m2": 1.59, "over_the_bulk's": 0.775, "quanta_with_the_chemical_potential_shifted_by_eV": {"-0.2": 46.9, "-0.1": 47.4, "+0.1": 51.4, "+0.2": 54.9}, "percent_in_the_up_spin": 41, "conductivity_over_the_bulk's_if_all_states_had_one_lifetime": 0.788}, "[1-21]": {"in_quanta_of_2e2_over_h_per_nm_of_width": 47.6, "per_area_of_the_cross_section_per_fOhm_m2": 1.2, "the_bulk's_per_fOhm_m2": 1.6, "over_the_bulk's": 0.752, "quanta_with_the_chemical_potential_shifted_by_eV": {"-0.2": 44.8, "-0.1": 45.7, "+0.1": 49.9, "+0.2": 53.3}, "percent_in_the_up_spin": 40, "conductivity_over_the_bulk's_if_all_states_had_one_lifetime": 0.788}}, "density_of_states_at_the_chemical_potential_per_eV_and_atom_of_the_conductor": 1.18, "the_bulk's_density_of_states": 1.24, "work_function_eV": 4.81, "excess_energy_eV_per_atom": 0.083, "excess_energy_per_nominal_surface_J_m2": 1.84, "moments_in_the_atoms'_spheres_muB": {"least": 1.7, "most": 1.77, "sum": 25.68}}}, "agreement_on_the_conductance_per_area": {"[10-1]": {"range_across_methods_as_percent_of_their_mean": 14, "it_is": "below the bulk's in every method"}, "[1-21]": {"range_across_methods_as_percent_of_their_mean": 17, "it_is": "below the bulk's in every method"}}, "inside_the_film": {"about": "In PBEsol. The shares of the conductance along [10-1] weigh each state by its projections on the atoms' spheres, which favour d orbitals.", "layers": 15, "spacings_of_the_top_layers_in_the_bulk_and_here_A": [[1.999, 1.938], [1.999, 2.034], [1.999, 1.985]], "percent_of_the_conductance_by_layer_from_the_top": [["Co", 6.5], ["Co", 5.5], ["Co", 7.2], ["Co", 6.5], ["Co", 7.2], ["Co", 6.7], ["Co", 7.2], ["Co", 6.6], ["Co", 7.2], ["Co", 6.7], ["Co", 7.2], ["Co", 6.5], ["Co", 7.2], ["Co", 5.5], ["Co", 6.5]], "surface_states": {"about": "States with over three quarters of their weight within 5 Å of the outermost atoms. We haven't tested which of them are topological.", "percent_of_the_conductance": 1, "percent_of_the_atoms_that_lie_there": 40}}, "structure_in_PBEsol": {"repeat_A": [[2.4482, 0.0, 0.0], [1.2241, 2.1202, 0.0]], "currents'_directions": {"[10-1]": [1.0, 0.0, 0.0], "[1-21]": [0.0, -1.0, 0.0]}, "atoms_A": [["Co", 2.448, 1.413, 7.539], ["Co", 1.224, 0.707, 9.477], ["Co", 0.0, 0.0, 11.511], ["Co", 2.448, 1.413, 13.496], ["Co", 1.224, 0.707, 15.506], ["Co", 0.0, 0.0, 17.499], ["Co", 2.448, 1.413, 19.503], ["Co", 1.224, 0.707, 21.5], ["Co", 0.0, 0.0, 23.497], ["Co", 2.448, 1.413, 25.501], ["Co", 1.224, 0.707, 27.494], ["Co", 0.0, 0.0, 29.504], ["Co", 2.448, 1.413, 31.489], ["Co", 1.224, 0.707, 33.523], ["Co", 0.0, 0.0, 35.461]], "their_moments_muB": [1.71, 1.64, 1.61, 1.62, 1.61, 1.62, 1.61, 1.62, 1.61, 1.62, 1.61, 1.62, 1.61, 1.64, 1.71]}, "run_times": ["PBEsol relaxation of a bulk crystal, in VASP, 2 runs (1 atoms): 10 to 25 s each on 16 vCPUs (AMD EPYC).", "PBEsol bands of a bulk crystal, in VASP (1 atoms): 62 s on 16 vCPUs (AMD EPYC).", "r²SCAN relaxation of a bulk crystal, in VASP, 2 runs (1 atoms): 33 to 88 s each on 16 vCPUs (AMD EPYC, Intel Xeon).", "r²SCAN bands of a bulk crystal, in VASP (1 atoms): 615 s on 16 vCPUs (Intel Xeon).", "RPBE relaxation of a bulk crystal, in VASP, 2 runs (1 atoms): 8 to 26 s each on 16 vCPUs (AMD EPYC, Intel Xeon).", "RPBE bands of a bulk crystal, in VASP (1 atoms): 93 s on 16 vCPUs (AMD EPYC).", "PBEsol relaxation of a film, in VASP, 3 runs (15 atoms): 384 to 2,890 s each on 16 vCPUs (AMD EPYC).", "PBEsol single point of a film, in VASP, 3 runs (15 atoms): 329 to 1,899 s each on 16 vCPUs (AMD EPYC).", "PBEsol bands of a film, in VASP (15 atoms): 1,786 s on 16 vCPUs (AMD EPYC).", "PBEsol single point of a bulk crystal, in VASP (1 atoms): 74 s on 16 vCPUs (AMD EPYC).", "r²SCAN bands of a film, in VASP (15 atoms): 5,539 s on 16 vCPUs (AMD EPYC).", "r²SCAN single point of a film, in VASP (15 atoms): 7,283 s on 16 vCPUs (AMD EPYC).", "r²SCAN single point of a bulk crystal, in VASP (1 atoms): 215 s on 16 vCPUs (AMD EPYC).", "RPBE bands of a film, in VASP (15 atoms): 1,352 s on 16 vCPUs (AMD EPYC).", "RPBE single point of a film, in VASP (15 atoms): 1,295 s on 16 vCPUs (AMD EPYC).", "RPBE single point of a bulk crystal, in VASP (1 atoms): 97 s on 16 vCPUs (AMD EPYC)."]}